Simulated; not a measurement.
{"formula": "Ca3ScHf2P6", "space_group": "C2/m", "property": "electric field gradients and quadrupole couplings", "method": {"name": "r²SCAN", "program": "dft", "known_error": "In our tests on 74 crystals, 83 quadrupole couplings of various elements lay typically 10% from the measured ones, and within 25% four times in five, though small ones can be far off."}, "notes": ["The gradients are for atoms at rest. Vzz is the tensor's principal value of largest size. A coupling is the size of eQVzz/h, for the isotope's tabulated quadrupole moment Q (Stone, IAEA, INDC(NDS)-0833, 2021). A site's number counts its element's sites in the structure's order.", "Spin–orbit coupling is left out, which can move the gradients at and beside Hf. In our tests it moved some heavy elements' by next to nothing, and Bi's in Bi₂Se₃ by over half."], "values": {"sites": {"Ca1": {"Vzz_1e21_V_per_m2": -0.57, "asymmetry": 0.58, "isotope": "43Ca", "quadrupole_coupling_size_MHz": 0.562, "highest_NQR_line_MHz": 0.116}, "Ca2": {"Vzz_1e21_V_per_m2": 0.35, "asymmetry": 0.77, "isotope": "43Ca", "quadrupole_coupling_size_MHz": 0.347, "highest_NQR_line_MHz": 0.07}, "Sc": {"Vzz_1e21_V_per_m2": -0.52, "asymmetry": 0.02, "Vzz_axis": "at 57° to its shortest bond (to P)", "isotope": "45Sc", "quadrupole_coupling_size_MHz": 2.74, "highest_NQR_line_MHz": 0.588}, "Hf": {"Vzz_1e21_V_per_m2": -2.78, "asymmetry": 0.02, "isotope": "177Hf", "quadrupole_coupling_size_MHz": 227, "highest_NQR_line_MHz": 48.6}, "P1": {"Vzz_1e21_V_per_m2": -0.61, "asymmetry": 0.04}, "P2": {"Vzz_1e21_V_per_m2": -0.64, "asymmetry": 0.03}}}, "structure": {"cell": {"a": 6.66, "b": 11.538, "c": 6.963, "beta": 108.61}, "sites": [["Ca", "2a", 0, 0, 0], ["Ca", "4g", 0, 0.3345, 0], ["Sc", "2d", 0, 0.5, 0.5], ["Hf", "4h", 0, 0.1669, 0.5], ["P", "4i", 0.236, 0, 0.7213], ["P", "8j", 0.2428, 0.3312, 0.7215]], "relaxed_in": "r²SCAN", "starting_structure": "a calculated one from the Alexandria database"}, "ground_state": {"method": "r²SCAN", "program": "dft", "energy_above_hull_meV_per_atom": 34, "magnetic_order": "none"}, "notes_on_the_results": {"notes": ["At Ca1, Ca2, Hf, P1 and P2, a coarser mesh of k-points may change the gradient by up to a quarter, or by 0.04 × 10²¹ V/m² where it is small."]}, "run_times": {"this_property": ["r²SCAN single point with electric field gradients, 2 runs (12 atoms): 14 s (420 k-points) and 24 s (768 k-points) on 16 vCPUs (AMD EPYC)."]}}